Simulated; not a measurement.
{"formula": "AgAuSn2Se4", "space_group": "Fmm2", "property": "electric field gradients and quadrupole couplings", "method": {"name": "r²SCAN+rVV10", "program": "dft", "known_error": "These runs use's own PAW data, which differ from the ground state's."}, "notes": ["The gradients are for atoms at rest. Vzz is the tensor's principal value of largest size. A coupling is the size of eQVzz/h, for the isotope's tabulated quadrupole moment Q (Stone, IAEA, INDC(NDS)-0833, 2021). A site's number counts its element's sites in the structure's order.", "Spin–orbit coupling is left out, which can move the gradients at and beside Au and Sn. In our tests it moved some heavy elements' by next to nothing, and Bi's in Bi₂Se₃ by over half."], "caution": "Some of these results are doubtful; see the notes after them.", "structure": {"cell": {"a": 8.162, "b": 9.914, "c": 10.677}, "sites": [["Ag", "4a", 0, 0, 0], ["Au", "4a", 0, 0, 0.4528], ["Sn", "8b", 0.25, 0.25, 0.2281], ["Se", "8c", 0, 0.2463, 0.3927], ["Se", "8d", 0.2369, 0, 0.6414]], "relaxed_in": "r²SCAN+rVV10", "starting_structure": "a calculated one from the Alexandria database"}, "values": {"sites": {"Ag": {"Vzz_1e21_V_per_m2": -5.85, "asymmetry": 0.3}, "Au": {"Vzz_1e21_V_per_m2": -15.8, "asymmetry": 0.75, "Vzz_axis": "along b", "isotope": "197Au", "quadrupole_coupling_size_MHz": 209, "highest_NQR_line_MHz": 114}, "Sn": {"Vzz_1e21_V_per_m2": -5.08, "asymmetry": 0.93}, "Se1": {"Vzz_1e21_V_per_m2": 7.27, "asymmetry": 0.96}, "Se2": {"Vzz_1e21_V_per_m2": 33.4, "asymmetry": 0.36}}}, "ground_state": {"method": "r²SCAN+rVV10", "program": "dft", "energy_above_hull_meV_per_atom": 172, "magnetic_order": "none"}, "notes_on_the_results": {"notes": ["By Löwdin's projections in the DFT code, Au's d orbitals hold 9.78 electrons, and dxy + dx²−y² − (dxz + dyz)/2 − dz² is +0.10, with z along the axis of Vzz. These counts move charge from anions to cations, so they compare only between sites with like neighbours, and to about 0.03 electron. A positive imbalance makes Vzz more positive, but uneven p orbitals, which aren't counted, often outweigh it.", "The gradient at Au is less sure than the known error says. Those of linear gold(I) were 11 to 38% too small, and those of square-planar gold(III) up to 1.9 mm/s off, most of all where the measured one is near zero.", "At Ag, Sn, Se1 and Se2, a coarser mesh of k-points may change the gradient by up to a quarter, or by 0.04 × 10²¹ V/m² where it is small.", "Where the asymmetry is near 1, Vzz's sign and axis say little."]}, "run_times": {"this_property": ["r²SCAN+rVV10 single point with electric field gradients (8 atoms, 13×13×13 k-mesh): 7.0 min on 4 vCPUs (Intel Xeon).", "r²SCAN+rVV10 single point with electric field gradients on a coarser k-mesh as a check (8 atoms, 10×10×10 k-mesh): 60 s on 4 vCPUs (AMD EPYC).", "r²SCAN+rVV10 single point (8 atoms, 432 k-points): 22 s on 16 vCPUs (AMD EPYC).", "Together these used 38 vCPU-minutes."]}}